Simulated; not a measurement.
{"formula": "Sc2Ir5B2P", "space_group": "P4/mbm", "property": "plasma frequency and Fermi velocity", "method": {"name": "r²SCAN", "program": "The DFT code and BoltzTraP2 26.3.1", "known_error": "In our tests on 28 metals, its plasma frequencies missed the measured ones by 13% in the median and were mostly too high, most of all in the magnets Fe and FeSn, at 1.7 and 2.6 times the measured."}, "notes": ["BoltzTraP2 interpolated the bands from 220 irreducible k-points. The sums over the Fermi surface are at 300 K, without spin–orbit coupling. The plasma frequency is Drude's, unscreened. All electrons are taken to have one mean free path λ, which isn't calculated. Correlations that make electrons heavier are left out."], "structure": {"cell": {"a": 9.119, "c": 3.161}, "sites": [["Sc", "4g", 0.1747, 0.6747, 0], ["Ir", "2c", 0, 0.5, 0.5], ["Ir", "8j", 0.0712, 0.212, 0.5], ["B", "4g", 0.3755, 0.8755, 0], ["P", "2a", 0, 0, 0]], "relaxed_in": "r²SCAN", "starting_structure": "a calculated one from the Alexandria database"}, "values": {"plasma_frequency_eV": 3.98, "rms_fermi_velocity_1e5_m_per_s": 6.24, "resistivity_times_mean_free_path_1e-16_ohm_m2": 20.2, "lowest_plasma_frequency_eV": 2.48, "highest_plasma_frequency_eV": 5.93, "resistivity_times_mean_free_path_along_best_axis_1e-16_ohm_m2": 8.83, "resistivity_times_mean_free_path_along_worst_axis_1e-16_ohm_m2": 56.8}, "ground_state": {"method": "r²SCAN", "program": "dft", "energy_above_hull_meV_per_atom": 70, "magnetic_order": "none"}, "notes_on_the_results": {"notes": ["The plasma frequency is 2.48 eV in the ab plane and 5.93 along c, with a root mean square of 3.98. On their own k-mesh, these sums have 0.20 states per eV and atom at the Fermi level.", "The resistivity times λ is 56.8 × 10⁻¹⁶ Ω m² in the ab plane and 8.83 along c, with a harmonic mean of 20.2."]}, "run_times": {"this_property": ["r²SCAN single point with band energies, 5 runs (20 atoms, 162 k-points): from 15 s (bands at 45 k-points) to 73 s (bands at 320 k-points) on 16 vCPUs (Intel Xeon), summing to 3.5 min.", "BoltzTraP2, band interpolation and Boltzmann transport, 3 runs (20 atoms, 10 bands): from 5 s (45 irreducible k-points) to 5 s (220 irreducible k-points) on 4 vCPUs (AMD EPYC), summing to 15 s.", "Together these used 58 vCPU-minutes."]}}